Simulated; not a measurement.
{"formula": "Sr3W2O9", "space_group": "C2/c", "property": "point defect", "of": {"defect": "V on W's site"}, "method": {"name": "r²SCAN supercell at one k-point, searched from several starting structures in PBEsol, corrected for its size, and set against HSE06's band edges", "program": "VASP 6.6.1, with our DFT code for the band edges and the permittivity, and pydefect 0.10.1 for the correction", "known_error": "Twenty-nine levels of Ti to Cu, nearly all in tetrahedral semiconductors, were 0.2 eV from measured ones on average, but both in gaps of over 3.5 eV were 0.8 too high; formation energies were 0.5 eV off for Schottky and Frenkel pairs, nearly all in halides, and a like calculation of neutral oxygen vacancies was 0.8 eV off."}, "notes": ["Charges from +3 to −2 were calculated, in a supercell of 84 atoms whose images lie 9.7 Å apart. There, at one mean-value k-point, away from Γ, VASP relaxed 24 defect structures with PBEsol, and then, with r²SCAN, the best at each charge that the defect held. A relaxation stops, often at its first step in the second functional, once it is predicted to gain under 4 meV more in the first or 8 meV in the second, and that gain is counted. One that runs out of steps may have up to 50 meV left. The size correction (after Kumagai and Oba) uses a static permittivity of 20 to 72 by axis.", "Where V has a partly filled d or f shell, its levels are less sure, since r²SCAN misplaces such a shell.", "The remaining notes are on the crystal's structure and ground state.", "The measured crystal that matches it was made under high pressure, and may be only metastable at normal pressure.", "In a wide-gap oxide of Ti, V, Nb, Ta, Mo or W, the gap in r²SCAN is typically 0 to 15% below the measured edge of absorption, by our tests."], "values": {"host_band_gap_eV": 4.3, "stable_charges": [3, 2, 1, -1, -2], "further_charges_may_be_stable": true, "transition_levels": [{"charges": "+3/+2", "above_valence_band_eV": 0.66, "below_conduction_band_eV": 3.64}, {"charges": "+2/+1", "above_valence_band_eV": 0.96, "below_conduction_band_eV": 3.34}, {"charges": "+1/-1", "above_valence_band_eV": 1.19, "below_conduction_band_eV": 3.1}, {"charges": "-1/-2", "above_valence_band_eV": 3.71, "below_conduction_band_eV": 0.58}], "formation_energy_with_fermi_level_at_valence_band_top_eV": {"+3": -1.02, "+2": -0.36, "+1": 0.6, "0": 1.8, "-1": 2.98, "-2": 6.7}, "formation_energy_with_fermi_level_in_mid_gap_eV": 0.83, "growth_for_these_energies": {"favours_the_defect": "most", "chemical_potentials_from_elements_at_0_K_eV": {"V": -7.99, "W": -7.66}, "in_equilibrium_with": ["the phases into which the crystal would decompose, in its place", "O₂ gas at 1000 K and 1 bar", "solid Sr₃V₂O₈ from the Materials Project"]}, "unpaired_electrons": {"+3": 0, "+2": 1, "+1": 0, "-1": 0, "-2": 1}, "capture_of_a_carrier": {"charge_before": 0, "captures": "electron", "zero_phonon_line_eV": 3.12, "relaxation_energy_eV": 1.61, "mean_phonon_energy_meV": 57, "huang_rhys_factor": 28.2, "classical_barrier_to_nonradiative_capture_eV": 0.35, "emission_peak_if_radiative_eV": 1.51, "emission_width_at_300_K_eV": 0.8}}, "structure": {"cell": {"a": 9.666, "b": 5.585, "c": 13.778, "beta": 103.15}, "sites": [["Sr", "4e", 0, 0.2405, 0.25], ["Sr", "8f", 0.1036, 0.2517, 0.5629], ["W", "8f", 0.1988, 0.259, 0.844], ["O", "4e", 0, 0.7472, 0.25], ["O", "8f", 0.1163, 0.2061, 0.0906], ["O", "8f", 0.1202, 0.4829, 0.9124], ["O", "8f", 0.158, 0.0075, 0.4061], ["O", "8f", 0.2441, 0.4295, 0.2614]], "relaxed_in": "r²SCAN", "starting_structure": "a measured one from the Crystallography Open Database"}, "ground_state": {"method": "r²SCAN", "program": "our DFT code", "energy_above_hull_meV_per_atom": 17, "magnetic_order": "none"}, "notes_on_the_results": {"notes": ["Aligned by the mean electrostatic potential, HSE06's valence-band top lies 0.73 eV below r²SCAN's, and its conduction-band bottom 0.36 eV above r²SCAN's, whose gap is 3.20 eV with the supercell's settings. These values leave out spin–orbit coupling, which narrows the ground state's gap by 0.07 eV. Unless it is said below, a deep level stays put while those edges move, so its depth changes by that edge's shift.", "The level (+1/−1) takes more than one electron at once, but there the charge 0 lies 0.01 eV higher, so near that a negative U isn't shown.", "At a charge of −1, it has 6 O at 1.71 to 2.34 Å, where W had 6 O at 1.80 to 2.18 Å. At a charge of −2, with one unpaired electron and 84% of the atoms' spin on one V, it has 6 O at 1.78 to 2.30 Å, where W had 6 O at 1.80 to 2.18 Å. At a charge of +1, it has 5 O at 1.67 to 1.92 Å, where W had 6 O at 1.80 to 2.18 Å (of which 1 O is now 2.55 Å away), and lies 0.3 Å off the site, and 4 O atoms have moved 0.7 to 0.9 Å off their sites. At a charge of +2, with one unpaired electron and 64% of the atoms' spin on two O, it has 5 O at 1.66 to 1.99 Å, where W had 6 O at 1.80 to 2.18 Å (of which 1 O is now 2.41 Å away), and lies 0.3 Å off the site, and 2 O atoms have moved 0.7 to 0.9 Å off their sites. At a charge of +3, it has 6 O at 1.69 to 2.16 Å, where W had 6 O at 1.80 to 2.18 Å, and lies 0.4 Å off the site, and 2 O atoms have moved 0.7 to 0.9 Å off their sites.", "These energies put the crystal 17 meV per atom above its competing phases of other formulas, which is within the functional's error, so it is taken as level with them, which narrows the chemical potentials' range or fixes them.", "At a charge of 0 the defect can capture an electron from the conduction-band bottom, which frees 3.12 eV. The atoms then move, by 4.7 amu^½ Å in mass-weighted distance, and give 1.61 eV to phonons, so the emission peaks at 1.51 eV. Of that relaxation, 0.43 eV is the correction for the cell's size, mostly for the ions' polarisation beyond it. The motion and its forces are only those within the cell. By the forces that set off that motion, the phonons' mean energy is 57 meV, and so the Huang–Rhys factor is 28. That makes the band 0.71 eV wide at half its height in the cold, and 0.80 eV at 300 K. The two states' parabolas cross 0.35 eV up, which is the classical barrier to capture without light. Any error in HSE06's gap passes into these energies. This capture is at the level (0/−1), 1.18 eV above the valence-band top and 3.12 eV below the conduction-band bottom. That isn't among the levels above, since the state at a charge of 0 misses being stable by 0.01 eV where it comes nearest. In that state, with one unpaired electron and 82% of the atoms' spin on two O, it has 5 O at 1.69 to 2.06 Å, where W had 6 O at 1.80 to 2.18 Å (of which 1 O is now 2.68 Å away), and lies 0.3 Å off the site. Stiff modes rule the phonons' mean energy, so the Huang–Rhys factor is a lower bound. This isn't the light of a transition within V's own d or f shells, which wasn't calculated. The electron is taken from its band's edge, though by this method it first traps itself in this crystal, by 0.38 eV, which would lower the zero-phonon line by as much. In our tests in GaN, this method's emission peaks were 0.15 to 0.9 eV too low.", "O₂ is taken as no richer than at 1000 K and 1 bar, and all else is at 0 K. With the Fermi level less than 0.34 eV above the valence-band top, or less than 1.31 eV below the conduction-band bottom, its energy is below zero, so it would form until it had pushed the Fermi level back.", "The level (+3/+2) lies inside r²SCAN's own valence band, and would leave the gap if it moved with that edge to HSE06's. By this method, the last hole at a charge of +3 is bound hardly more deeply, if at all, than one that traps itself in the perfect crystal, which gains 0.78 eV with its self-interaction avoided. So it may belong or pass to the host, and that charge may not be stable. This V has no valence electron left to give once the defect's charge is −1, so at +1 and +3 the further holes are on the host's atoms, some of which may have formed a new bond. Only the nearest neighbours are listed, so longer bonds may be left out. In such a compound of W, HSE06's gap may be too wide as well as too narrow, and the levels' depths err with it. The edges' error also passes into the formation energies of charged states, and of those with a shallow or localised carrier."]}, "run_times": {"this_property": ["Our DFT code, r²SCAN single point (28 atoms, 30 k-points): 15 s on 4 vCPUs (Intel Xeon 6975P-C).", "Our DFT code, HSE06 single point with band energies (28 atoms, 15 k-points, bands at 5 k-points): 2.0 min on 16 vCPUs (AMD EPYC).", "Our DFT code, r²SCAN single point with band energies (28 atoms, 54 k-points, bands at 4 k-points): 16 s on 4 vCPUs (AMD EPYC 9R45).", "Our DFT code, r²SCAN DFPT Γ-point phonons, permittivity and Born charges with their ground state (28 atoms, 30 k-points, further k-points of its own for the field's response): 6 s on one H100 GPU.", "Our DFT code, r²SCAN DFPT Γ-point phonons with their ground state (28 atoms, 120 k-points): 3.7 min on 16 vCPUs (Intel Xeon).", "pydefect, finite-size charge corrections, 27 runs: 2 to 4 s each on 4 vCPUs, summing to 68 s.", "Its runs, timed or not, include those on the perfect crystal, and any on an element, but not those behind its hull of competing phases."]}}